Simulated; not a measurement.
{"formula": "Zr6CoPt2", "space_group": "Amm2", "property": "optical response and colour of a metal", "method": {"name": "r²SCAN", "program": "dft", "known_error": "In our tests on 21 metals, its reflectance near 633 nm missed the measured one by 4 percentage points in the median, but by 19 to 28 in copper, TiN and AuAl₂, and in an earlier test by 38 in VN."}, "notes": ["The spectrum is that of independent particles, without local fields or spin–orbit coupling. The free electrons' damping isn't calculated, but taken as 0.1 eV. The transitions between bands are smeared by 0.1 eV, and their lifetimes, which would smooth peaks and dips, are left out.", "A reflectance is a flat surface's at normal incidence, and the colour is that of its mirror reflection in daylight. They and ε are means over polarisations. The film is free-standing and has that mean ε, and the sunlight is AM1.5G. The sphere is far smaller than the wavelength, and a value for a range is a mean over photon energy.", "The lowest plasmon is taken as the first energy at which ε₁ rises through zero with an ε₂ under 2, or under 5 if that zero is sharp. The strongest peak of energy loss can lie far higher. Over 8 eV ε₁ often grazes zero, so the plasmon can be many eV wide, and another zero could have counted. Its energy hasn't been tested against measurement.", "The remaining notes are on the crystal's structure and ground state.", "r²SCAN puts the magnetic metals Cr, Fe and Co too low in energy beside many of their compounds, so one that has been made can seem unstable, most of all where that element is among its competing phases."], "structure": {"cell": {"a": 3.436, "b": 13.721, "c": 7.512}, "sites": [["Zr", "2a", 0, 0, 0], ["Zr", "2b", 0.5, 0, 0.3531], ["Zr", "4d", 0, 0.194, 0.3505], ["Zr", "4e", 0.5, 0.1285, 0.6942], ["Co", "2a", 0, 0, 0.6231], ["Pt", "4e", 0.5, 0.1609, 0.0588]], "relaxed_in": "r²SCAN", "starting_structure": "a calculated one from the Alexandria database"}, "values": {"unscreened_plasma_energy_of_free_electrons_eV": 2.62, "least_unscreened_plasma_energy_over_polarisations_eV": 1.8, "polarisation_of_plasmon_and_onset": "along a", "lowest_plasmon_eV": 14.71, "interband_onset_eV": null, "reflectance_percent": {"450 nm": 54, "550 nm": 57, "633 nm": 57, "650 nm": 57}, "permittivity_at_633_nm": {"ε1": -1.5, "ε2": 22}, "interband_ε2": {"0.5 eV": 109, "0.75 eV": 75, "1 eV": 57, "1.25 eV": 36, "1.5 eV": 26, "2 eV": 22, "3 eV": 16, "5 eV": 11}, "plasmonic_quality_−ε1/ε2_at_633_nm": 0.07, "colour_CIELAB": {"L*": 80, "a*": -1, "b*": 2, "C*": 3}, "sunlight_absorbed_by_an_opaque_piece_percent": 38, "daylight_through_a_10_nm_film_percent": 21, "width_of_hyperbolic_range_eV": 0.0, "absorption_of_a_small_sphere_in_water_um2_per_um3": {"400 to 700 nm": 14, "700 to 1350 nm": 4.5}, "mean_interband_ε2_from_800_to_2500_nm": 56}, "ground_state": {"method": "r²SCAN", "program": "dft", "energy_above_hull_meV_per_atom": 65, "magnetic_order": "none"}, "notes_on_the_results": {"notes": ["The free electrons' plasma energy is 2.62 eV (3.7 along a, 1.8 along b and 1.9 along c). The plasmon is given for light polarised along a, where the crystal conducts best. With the transitions between bands, the lowest plasmon lies at 14.71 eV, where that polarisation's ε₁ rises through zero and ε₂, with the free electrons' part, is 0.99.", "For light polarised along a, the ε₂ of the transitions between bands is already over 1 at 0.3 eV, the lowest energy that is looked at, so no onset is given. A clear window, in which it stays under 1 just above the plasmon, is looked for only where the plasmon lies under 5 eV.", "At 633 nm, by axis, ε is −6.2 + 23i along a, 0.73 + 22i along b and 1.0 + 21i along c. Depending on the polarisation, it reflects 62% along a, 55% along b and 54% along c, a contrast of 8 points.", "The absorption of a small sphere of it in water has no strong, clear peak between 0.5 and 5 eV, but rises to 50 μm² per μm³ by 5 eV. The sphere's plasmon needs ε₁ near −3.5 and a small ε₂.", "From 1.59 eV to 2.33 eV, ε₁ is negative for one polarisation and positive for another, and that is the widest of several such stretches. But to count as hyperbolic it has to be larger in size than ε₂ in both, and no such range is 0.05 eV wide. Within that stretch it comes nearest at 2.20 eV, where ε is −6.8 + 22i along a, 1.6 + 20i along b and 1.4 + 22i along c."]}, "run_times": {"this_property": ["r²SCAN single point with independent-particle optics (9 atoms, 336 k-points, 84-point k-mesh for the optics, 161 bands, k·p interpolation between the k-points): 1.8 min on 4 vCPUs (AMD EPYC)."]}}